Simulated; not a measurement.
{"formula": "K5LiGe2O7", "space_group": "P2_1/c", "property": "refractive index and optical absorption", "method": {"name": "r²SCAN by independent particles, moved to HSE06's gap, without excitons, local fields, phonons or spin–orbit coupling", "program": "dft", "known_error": "In our tests on 54 crystals with direct gaps over 1.2 eV, it missed the refractive index measured below the gap by 3% on average, while Abbe numbers were about a quarter too high, and absorption near the edge was often only half the measured."}, "notes": ["The remaining notes are on the crystal's structure and ground state.", "The gap in r²SCAN is typically 20 to 30% too narrow, by our tests."], "structure": {"cell": {"a": 6.235, "b": 15.818, "c": 10.569, "beta": 109.63}, "sites": [["K", "4e", 0.1989, 0.1649, 0.4118], ["K", "4e", 0.2411, 0.5571, 0.421], ["K", "4e", 0.2516, 0.5679, 0.0828], ["K", "4e", 0.2695, 0.1301, 0.7653], ["K", "4e", 0.2818, 0.1549, 0.1105], ["Li", "4e", 0.2042, 0.7207, 0.6043], ["Ge", "4e", 0.2351, 0.5541, 0.7446], ["Ge", "4e", 0.2709, 0.7342, 0.8881], ["O", "4e", 0.0246, 0.717, 0.9292], ["O", "4e", 0.0503, 0.6126, 0.6109], ["O", "4e", 0.0874, 0.008, 0.3247], ["O", "4e", 0.2352, 0.7022, 0.2484], ["O", "4e", 0.4001, 0.6332, 0.8686], ["O", "4e", 0.4362, 0.001, 0.1943], ["O", "4e", 0.4669, 0.7191, 0.5316]], "relaxed_in": "r²SCAN", "starting_structure": "a calculated one from the Materials Project"}, "values": {"refractive_index_at_long_wavelengths": 1.62, "electronic_permittivity": 2.62, "refractive_index_at_589_nm": 1.64, "refractive_index_at_589_nm_by_polarisation": {"at 52° from a": 1.63, "along b": 1.64, "at 33° from c": 1.65}, "birefringence_at_long_wavelengths": 0.015, "birefringence_at_589_nm": 0.016, "abbe_number": 47, "onset_of_direct_absorption_at_1_per_μm_eV": 5.35, "onset_above_band_gap_eV": 0.33, "onset_of_direct_absorption_at_10_per_μm_eV": 6.01, "direct_absorption_at_589_nm_per_μm": 0, "efficiency_of_an_ideal_solar_cell_0.5_μm_thick_by_direct_absorption_percent": 0.0}, "ground_state": {"method": "r²SCAN", "program": "dft", "energy_above_hull_meV_per_atom": 0, "magnetic_order": "none"}, "notes_on_the_results": {"notes": ["Every transition is moved up by 1.05 eV, which makes the least direct gap 5.02 eV, as in HSE06. That is also its band gap, to within 0.02 eV.", "The transition across r²SCAN's least direct gap, at Γ, is forbidden or nearly so: its Kane energy 2|p|²/m is under 0.01 eV. The first transition at that point whose mean Kane energy is 1 eV or more lies 0.34 eV higher.", "Direct absorption that is under 1 per μm, but can still matter in a thick piece, begins at the least direct gap of 5.02 eV.", "The polarisations' onsets lie close together: their spread, from where one reaches 1 per μm to where all do, is 0.04 eV.", "Up to 12 eV, the mean ε₂, smoothed by 0.1 eV, has peaks of 2.2 at 8.5 eV and 2.2 at 10.2 eV.", "The onsets share the error of HSE06's gap. In our tests on crystals other than halides to which it gave 4 to 6 eV, HSE06 missed 14 measured band gaps by 0.4 eV on average, nearly always too narrow, and 28 edges of absorption by as much, either way."]}, "run_times": {"this_property": ["HSE06 single point with band energies (60 atoms, 6 k-points, bands at 6 k-points): 71 s on 32 vCPUs (Intel Xeon).", "r²SCAN single point with independent-particle optics (60 atoms, 24 k-points, 435 bands, k·p interpolation between the k-points): 2.3 min on 16 vCPUs (Intel Xeon).", "r²SCAN single point with independent-particle optics (60 atoms, 24 k-points, 1 k-point for the optics, 110 empty bands): 74 s on 16 vCPUs (Intel Xeon).", "Together these used 94 vCPU-minutes."]}}